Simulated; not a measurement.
{"formula": "TaCo5Ga4", "space_group": "P4/mmm", "property": "altermagnetism and spin splitting", "method": {"name": "r²SCAN", "program": "dft", "known_error": "Its classing of a given order agreed with a second analysis for all 137 antiferromagnets in our tests, so it is as sure as the calculated order and structure."}, "notes": ["The values leave out spin–orbit coupling.", "The remaining notes are on the crystal's structure and ground state.", "r²SCAN puts the magnetic metals Cr, Fe and Co too low in energy beside many of their compounds, so one that has been made can seem unstable, most of all where that element is among its competing phases.", "r²SCAN can give a metal moments that are too large, or that the real one lacks, and can choose the wrong order."], "caution": "The crystal's structure or ground state is in some doubt; see the notes after the results.", "structure": {"cell": {"a": 2.885, "c": 14.761}, "sites": [["Ta", "1a", 0, 0, 0], ["Co", "1d", 0.5, 0.5, 0.5], ["Co", "2h", 0.5, 0.5, 0.1139], ["Co", "2h", 0.5, 0.5, 0.3096], ["Ga", "2g", 0, 0, 0.211], ["Ga", "2g", 0, 0, 0.4039]], "relaxed_in": "r²SCAN", "starting_structure": "a guess, made by putting other elements into a known structure and scaling its cell"}, "values": {"is_altermagnet": false, "largest_spin_moment_within_a_sphere_μB": 1.32}, "ground_state": {"method": "r²SCAN", "program": "dft", "energy_above_hull_meV_per_atom": 64, "magnetic_order": "antiferromagnetic"}, "notes_on_the_results": {"notes": ["In the calculated order, spins are opposed in all of the Co1–Co3 pairs at 2.81 Å and in half of the Co1–Co1 pairs at 2.88 Å. An element's sites are numbered as they come in the structure. The real crystal's pattern can be another.", "It isn't an altermagnet, since a translation takes one spin's atoms to the other's, which makes the two spins' bands the same at every k-point. None of the orders that were searched is one.", "The remaining notes are on the crystal's structure and ground state.", "In its magnetic order, a distortion strains the crystal by up to 2.2%, which is averaged out in the structure that is given."]}}